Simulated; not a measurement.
{"formula": "Ti2GeSi3", "space_group": "Pmmn", "property": "lattice thermal conductivity", "of": {"temperature_K": 300}, "method": {"name": "the phonons' Boltzmann equation with three-phonon, four-phonon and isotope scattering but none by electrons, and wave-like tunnelling between branches, on forces from r²SCAN", "program": "The DFT code, phono3py 4.13 and FourPhonon 1.3, with our own scripts for the force constants", "known_error": "In our test on six metals, against the lattice's part in published calculations that have the electrons' scattering, three came within 15% and three were about 2 to 4 times too high, and four carbides and nitrides that we checked for their high values were 4 to 9 times too high."}, "notes": ["The conductivity is the ordered model's. Scattering by disorder is left out, so the disordered alloy's may be several times lower, above all where it mixes unlike masses.", "The conductivity is a mean over directions, for the perfect lattice as it is at 0 K, whether or not that survives to this temperature.", "The force constants were fitted to the forces in 118 randomly displaced supercells, without the long-range forces of Born charges, which need a gap.", "In r²SCAN the crystal has no gap, or one of under 0.1 eV. Heat that electrons carry, which is most of a good metal's, is left out, and so is their scattering of phonons. In our test, InAs, InSb and black phosphorus, whose calculated gaps are under 0.1 eV, came within 13% of their measured conductivities. Cu, TiC and θ-TaN came within 15% of the lattice's part in published calculations that have that scattering, but W was 4 times as high. Al was about 2 to 3.5 times as high as published even without it. TiN, HfN, TaC and NbC, which were checked for their high values, were 4 to 9 times as high as published lattice parts.", "The strongest bonds set the cubic forces' share, which says little of a loosely held atom.", "The carriers' medians are weighted by the heat that each mode carries, and that of the free path needn't be the product of the other two. These medians follow whichever modes still carry the heat, so more scattering can raise them.", "The carriers' speed along a direction is only its part that way, and the figures that name no direction are of the mean.", "Branches are counted from the lowest at each wavevector.", "The phonons' mesh has 675 wavevectors, and a listed mode's share of the heat is that of all its equivalent wavevectors together. The modes nearest Γ also stand for the longer waves that the mesh misses, so their shares, and those of the lowest frequencies, depend on the mesh.", "Tunnelling between branches is in the conductivity, and is left out of the shares of the heat and of the medians. Tunnelling isn't calculated again for any figure in grains, with one isotope or without four-phonon scattering.", "The grains' walls are taken to scatter every phonon.", "The heat capacity and the diffusivity too are the vibrations' alone.", "The supercells' electrons are smeared by 0.2 eV, which weakens any anomaly that comes from the Fermi surface.", "Wavevectors q are in the reciprocal axes of the conventional cell."], "structure": {"origin_choice": 2, "cell": {"a": 3.553, "b": 3.582, "c": 13.816}, "sites": [["Ti", "2a", 0.25, 0.25, 0.1443], ["Ti", "2b", 0.25, 0.75, 0.3567], ["Ge", "2a", 0.25, 0.25, 0.8074], ["Si", "2a", 0.25, 0.25, 0.4999], ["Si", "2b", 0.25, 0.75, 0], ["Si", "2b", 0.25, 0.75, 0.6856]], "relaxed_in": "r²SCAN", "starting_structure": "an ordered model of a disordered alloy, made by putting other elements into a structure from the Materials Project or the Crystallography Open Database and relaxing it with the learned potential PET-OMat"}, "values": {"conductivity_W_per_m_K": 19, "conductivity_by_axis_W_per_m_K": {"a": 25, "b": 25, "c": 7.4}, "isotopically_pure_conductivity_W_per_m_K": 21, "conductivity_in_100_nm_grains_W_per_m_K": 13, "lattice_thermal_diffusivity_mm2_per_s": 7.8, "isochoric_heat_capacity_MJ_per_m3_K": 2.46, "heat_carriers": {"median_free_path_nm": 26, "median_speed_km_per_s": 3.3, "median_lifetime_ps": 8.3, "percent_of_heat_capacity_that_carries_half_the_heat": 3.6}, "heat_carriers_along_the_best_direction": {"median_speed_km_per_s": 2.5, "median_lifetime_ps": 7.5, "percent_of_heat_capacity_that_carries_half_the_heat": 3.3}, "heat_carriers_along_the_worst_direction": {"median_speed_km_per_s": 3.2, "median_lifetime_ps": 23, "percent_of_heat_capacity_that_carries_half_the_heat": 0.15}, "frequency_below_which_heat_is_carried_cm-1": {"50%": 142, "90%": 288}, "percent_of_heat_by_frequency_cm-1": {"0 to 50": 20, "50 to 100": 19, "100 to 150": 13, "150 to 200": 15, "200 to 250": 16, "250 to 300": 9, "300 to 350": 6, "over 350": 2}, "percent_of_heat_by_branch": {"1": 13, "2": 10, "3": 18, "4": 5, "5": 6, "6": 4, "7 to 36": 44}, "modes_that_carry_the_most_heat": [{"branch": 3, "at": "q = (1/15, 0, 0)", "equivalent_wavevectors": 2, "frequency_cm-1": 47, "speed_km_per_s": 7.3, "lifetime_ps": 100, "percent_of_heat": 3.3}, {"branch": 3, "at": "q = (0, 1/15, 0)", "equivalent_wavevectors": 2, "frequency_cm-1": 49, "speed_km_per_s": 7.8, "lifetime_ps": 91, "percent_of_heat": 3.2}, {"branch": 1, "at": "q = (1/15, 1/15, 0)", "equivalent_wavevectors": 4, "frequency_cm-1": 39, "speed_km_per_s": 4.2, "lifetime_ps": 130, "percent_of_heat": 2.5}, {"branch": 3, "at": "q = (0, 0, 1/3)", "equivalent_wavevectors": 2, "frequency_cm-1": 48, "speed_km_per_s": 5.8, "lifetime_ps": 72, "percent_of_heat": 2.2}, {"branch": 5, "at": "q = (1/15, 1/15, 1/3)", "equivalent_wavevectors": 8, "frequency_cm-1": 89, "speed_km_per_s": 6.9, "lifetime_ps": 13, "percent_of_heat": 1.4}, {"branch": 1, "at": "q = (1/15, 0, 1/3)", "equivalent_wavevectors": 4, "frequency_cm-1": 40, "speed_km_per_s": 3.8, "lifetime_ps": 70, "percent_of_heat": 1.3}, {"branch": 3, "at": "q = (1/15, 1/15, 0)", "equivalent_wavevectors": 4, "frequency_cm-1": 71, "speed_km_per_s": 7.8, "lifetime_ps": 19, "percent_of_heat": 1.2}, {"branch": 2, "at": "q = (1/15, 1/15, 1/3)", "equivalent_wavevectors": 8, "frequency_cm-1": 54, "speed_km_per_s": 4.2, "lifetime_ps": 30, "percent_of_heat": 1.2}], "heat_capacity_weighted_anharmonic_linewidth_percent_of_frequency": 0.63, "cubic_forces_at_classical_thermal_displacements_percent_of_harmonic": 14, "four_phonon_percent_of_heat_carrying_phonons_scattering": 6, "tunnelling_percent_of_conductivity": 1}, "ground_state": {"method": "r²SCAN", "program": "dft", "energy_above_hull_meV_per_atom": 38, "magnetic_order": "none"}, "notes_on_the_results": {"notes": ["The conductivity would be 8% higher without four-phonon scattering, and 1% lower in the relaxation-time approximation.", "Our own correction for the longest sound waves, which phono3py's mesh samples poorly, gives 9% of the conductivity.", "A separate calculation of its harmonic spectrum, by frozen waves, found no imaginary mode at its own wavevectors."]}, "run_times": {"this_property": ["Drawing of randomly displaced supercells: 2 s on 4 vCPUs (AMD EPYC).", "r²SCAN single point, 122 runs: from 13 s (36 atoms, 30 k-points) to 77 s (60 atoms, 60 k-points) on 16 vCPUs, summing to 52 min.", "phono3py and FourPhonon, phonon Boltzmann transport with three-phonon scattering and randomly sampled four-phonon processes, after a fit of force constants to given forces (12 atoms, 675 three-phonon q-points): 4.7 min on 16 vCPUs (AMD EPYC).", "Together these used 15 vCPU-hours."]}}